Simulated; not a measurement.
{"formula": "Ce3CrN6", "space_group": "Cmc2_1", "property": "band gap", "method": {"name": "HSE06, without phonons or spin–orbit coupling, but for the values that name the coupling", "program": "dft", "known_error": "In our three tests on gaps that end in an empty f level, HSE06 without spin–orbit coupling lay 0 to 1.1 eV above the measured optical gap."}, "notes": ["HSE06's band edges were sought on its k-mesh, at points where the ground state's bands lie at or near their edges, and where its own levels pointed to a narrower gap. So a place that symmetry doesn't fix is usually taken from those bands, and is only rough.", "Coordinates of k are in the reciprocal axes of the conventional cell."], "structure": {"cell": {"a": 9.1, "b": 11.562, "c": 5.462}, "sites": [["Ce", "4a", 0, 0.1046, 0], ["Ce", "8b", 0.1992, 0.3942, 0.0241], ["Cr", "4a", 0, 0.3047, 0.5791], ["N", "4a", 0, 0.2914, 0.2591], ["N", "4a", 0, 0.4427, 0.6923], ["N", "8b", 0.1469, 0.2416, 0.7279], ["N", "8b", 0.1599, 0.0083, 0.269]], "relaxed_in": "r²SCAN", "starting_structure": "a calculated one from the Alexandria database"}, "values": {"band_gap_eV": 2.36, "gap_type": "indirect, but nearly direct", "valence_top_at": "near k = (0.67, 0, 0)", "conduction_bottom_at": "zone-boundary point k = (0, 1, 0)", "least_direct_gap_eV": 2.37, "least_direct_gap_at": "zone-boundary point k = (0, 1, 0)", "band_gap_with_spin_orbit_eV": 2.27}, "ground_state": {"method": "r²SCAN", "program": "dft", "energy_above_hull_meV_per_atom": 0, "band_gap_eV": 1.44, "magnetic_order": "none"}, "notes_on_the_results": {"notes": ["At their nearest, the two edges' k-points lie 0.23 Å⁻¹ apart.", "The gap with spin–orbit coupling is HSE06's, less the 0.09 eV that the coupling takes from the gap in r²SCAN on this structure."]}, "run_times": {"this_property": ["HSE06 single point with band energies (20 atoms, 54 k-points, bands at 7 k-points): 3.4 min on 16 vCPUs (AMD EPYC).", "r²SCAN+SOC single point with band energies (20 atoms, 45 k-points, with a search for the band edges over many further k-points): 3.3 min on 16 vCPUs (Intel Xeon).", "Together these used 1.8 vCPU-hours.", "Of these, the runs added for a study of the band edges with spin–orbit coupling (methods run: r²SCAN+SOC) used 53 vCPU-minutes.", "A calculation may also rest on runs that weren't added for it."]}}